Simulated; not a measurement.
{"formula": "Ba8W3Re2O24", "space_group": "R-3m", "property": "phonon spectrum", "method": {"name": "harmonic phonons by finite displacements in r²SCAN", "program": "Our DFT code for the forces and phonopy 4.13 for the interpolation, with our own scripts for the force constants and sums", "known_error": "In our tests of r²SCAN, 11 of 136 crystals with a measured structure had an imaginary mode, and in 7 crystals whose lowest mode was at 20i to 73i cm⁻¹, VASP's lay within 9 cm⁻¹ of it."}, "notes": ["The force constants are from frozen waves at 4 distinct wavevectors, on a superlattice that is at least 11 Å across.", "The electrons are smeared by 0.15 eV, which weakens any anomaly that comes from the Fermi surface.", "The zone's boundary is listed only where a wave doubles the cell.", "In a metal an imaginary mode can depend on the functional: in our test on a compound without moments, one of about 70i cm⁻¹ in r²SCAN was a real 75 in PBEsol.", "The k-points can move a metal's low modes far: in our tests a denser mesh raised one by half in one metal, and made a large imaginary one real in another.", "The dispersion's lines are in the reciprocal axes of the conventional cell, and run from Γ up to the wave that doubles the primitive cell. A point with * is interpolated, which is least sure for the lowest branches, and can make a real mode imaginary. Only the lowest and the highest modes are listed, and … stands for the rest.", "A negative frequency is an imaginary one.", "Wavevectors q are in the reciprocal axes of the conventional cell.", "The values leave out spin–orbit coupling."], "caution": "Some of these results are doubtful; see the notes after them.", "structure": {"cell": {"a": 5.742, "c": 57.179}, "sites": [["Ba", "6c", 0, 0, 0.1493], ["Ba", "6c", 0, 0, 0.2288], ["Ba", "6c", 0, 0, 0.3151], ["Ba", "6c", 0, 0, 0.385], ["W", "3a", 0, 0, 0], ["W", "6c", 0, 0, 0.0826], ["Re", "6c", 0, 0, 0.4608], ["O", "18h", 0.1544, 0.8456, 0.4778], ["O", "18h", 0.1588, 0.8412, 0.9314], ["O", "18h", 0.1594, 0.8406, 0.019], ["O", "18h", 0.1632, 0.8368, 0.5589]], "relaxed_in": "r²SCAN", "starting_structure": "a calculated one from the Materials Project"}, "values": {"has_imaginary_modes": true, "most_imaginary_frequency_cm-1": -89, "most_imaginary_at": "Γ", "highest_frequency_cm-1": 932, "optical_frequencies_at_gamma_cm-1": [-89, -89, -83, -83, 38, 38, 38, 38, 44, 66, 76, 86, 86, 91, 91, 95, 100, 103, 103, 103, 106, 106, 106, 114, 114, 115, 119, 119, 121, 127, 128, 128, 130, 130, 131, 131, 136, 136, 143, 143, 146, 146, 158, 170, 175, 175, 175, 175, 175, 183, 193, 211, 236, 236, 257, 257, 260, 260, 277, 277, 303, 305, 309, 309, 309, 309, 328, 377, 377, 379, 379, 390, 391, 411, 411, 416, 425, 429, 437, 443, 445, 445, 448, 448, 530, 530, 531, 531, 548, 548, 563, 563, 594, 651, 671, 671, 677, 686, 686, 779, 813, 814, 814, 814, 814, 840, 932, 932], "frequencies_at_zone_boundary_cm-1": {"q = (0, 0, 3/2)": [-89, -89, -83, -83, 20, 20, 22, 22, 27, 30, 46, 46, 69, 76, 83, 83, 94, 94, 95, 100, 101, 101, 101, 106, 106, 108, 113, 114, 115, 119, 119, 122, 126, 128, 128, 130, 130, 130, 130, 136, 136, 144, 144, 146, 146, 160, 170, 174, 174, 175, 176, 176, 183, 193, 211, 236, 236, 257, 257, 260, 260, 277, 277, 303, 305, 308, 308, 310, 310, 339, 372, 377, 377, 379, 379, 400, 411, 411, 416, 425, 428, 437, 443, 445, 445, 448, 448, 530, 530, 531, 531, 548, 548, 563, 563, 598, 636, 671, 671, 685, 686, 686, 778, 814, 814, 814, 814, 815, 840, 932, 932], "q = (0, 1/2, 1)": [-54, -49, 55, 67, 70, 72, 73, 76, 78, 78, 79, 81, 83, 84, 88, 89, 91, 91, 95, 100, 101, 102, 105, 108, 109, 110, 116, 121, 121, 122, 128, 133, 133, 134, 136, 139, 140, 142, 146, 163, 165, 169, 173, 174, 188, 201, 202, 205, 210, 211, 219, 229, 231, 231, 242, 243, 249, 253, 257, 288, 292, 303, 305, 309, 316, 339, 341, 360, 360, 376, 377, 378, 378, 387, 389, 390, 394, 406, 413, 419, 422, 424, 429, 430, 446, 463, 467, 514, 528, 529, 534, 540, 543, 571, 585, 588, 637, 644, 674, 689, 720, 763, 781, 786, 791, 815, 815, 866, 868, 922, 922], "q = (1/2, 0, 1/2)": [-54, -49, 55, 67, 70, 72, 73, 76, 78, 79, 80, 81, 84, 85, 88, 88, 89, 92, 95, 100, 101, 102, 105, 108, 109, 112, 116, 118, 122, 122, 129, 132, 134, 136, 136, 137, 141, 141, 146, 163, 164, 170, 171, 174, 189, 200, 202, 204, 209, 213, 218, 230, 230, 232, 243, 244, 246, 254, 257, 287, 292, 303, 305, 310, 315, 338, 341, 360, 360, 375, 377, 377, 380, 384, 390, 391, 394, 405, 413, 419, 421, 424, 429, 430, 446, 463, 467, 514, 528, 529, 534, 540, 543, 571, 586, 588, 637, 644, 674, 689, 720, 763, 781, 786, 792, 815, 815, 866, 867, 922, 922]}, "dispersion_cm-1": {"(ζ, 0, 0)": {"ζ = 0": [-89, -89, -83, -83, 0, 0, 0, 38, 38, 38, 38, 44, 66, 76, 86, 86, 91, 91, 95, 100, 103, 103, 103, 105, 105, "…", 779, 813, 815, 815, 815, 815, 841, 932, 932], "ζ = 3/4*": [-70, -64, 32, 47, 52, 60, 61, 61, 69, 69, 71, 82, 86, 87, 89, "…", 823, 838, 840, 930, 930], "ζ = 3/2": [-54, -49, 55, 67, 70, 72, 73, 76, 77, 78, 79, 81, 83, 84, 88, "…", 815, 815, 866, 868, 922, 922]}, "(ζ, ζ, 0)": {"ζ = 0": [-89, -89, -83, -83, 0, 0, 0, 38, 38, 38, 38, 44, 66, 76, 86, 86, 91, 91, 95, 100, 103, 103, 103, 105, 105, "…", 779, 813, 815, 815, 815, 815, 841, 932, 932], "ζ = 1/3*": [26, 26, 68, 68, 71, 71, 71, 72, 73, 75, 77, 79, 86, 88, 88, 91, 91, 94, "…", 788, 819, 819, 870, 870, 921, 921], "ζ = 1/2": [-54, -49, 55, 67, 70, 72, 73, 76, 77, 78, 79, 81, 83, 84, 88, "…", 815, 815, 866, 868, 922, 922]}, "(0, 0, ζ)": {"ζ = 0": [-89, -89, -83, -83, 0, 0, 0, 38, 38, 38, 38, 44, 66, 76, 86, 86, 91, 91, 95, 100, 103, 103, 103, 105, 105, "…", 779, 813, 815, 815, 815, 815, 841, 932, 932], "ζ = 3/4*": [-88, -88, -83, -83, 11, 11, 15, 30, 30, 39, 44, 44, 68, 76, 84, 84, 92, 92, 95, 100, 102, 102, 102, "…", 814, 814, 814, 814, 814, 840, 932, 932], "ζ = 3/2": [-88, -88, -83, -83, 20, 20, 22, 22, 27, 30, 46, 46, 69, 76, 83, 83, 94, 94, 95, 100, 101, 101, 101, 106, 106, "…", 814, 814, 814, 814, 815, 840, 932, 932]}}, "density_of_states": {"bin_width_cm-1": 50, "percent_of_modes": [1, 15, 17, 8, 8, 4, 6, 7, 8, 2, 5, 2, 2, 3, 1, 2, 3, 1, 2], "percent_imaginary": 1.8}, "mean_frequency_cm-1": null, "zero_point_energy_meV_per_atom": null, "vibrational_entropy_J_per_K_mol_atoms": null, "isochoric_heat_capacity_J_per_K_mol_atoms": null}, "ground_state": {"method": "r²SCAN", "program": "our DFT code", "energy_above_hull_meV_per_atom": 48, "magnetic_order": "none"}, "notes_on_the_results": {"notes": ["The imaginary modes weren't calculated again with more k-points, although too few can make one where the bands are steep.", "There are imaginary modes at 4 of the 4 wavevectors that were calculated. The lowest calculated mode is 89i cm⁻¹ at Γ. It has 72% of its kinetic energy on O and 26% on W, and moves the atoms mostly perpendicular to c. O moves furthest. So the crystal, as calculated, would distort at 0 K, unless zero-point motion prevents it. Heat can make such a structure stable, which harmonic phonons can't show.", "The sums over the modes don't count as values, since they need every mode to be real. With every imaginary mode, which is 1.8% of all, taken as a real one of the same size, the sums over the zone give a mean frequency of 315 cm⁻¹, a zero-point energy of 58.6 meV per atom, and at 298 K an entropy of 25.2 and a heat capacity of 19.9 J/(K·mol of atoms). The lowest gap in the spectrum runs from 467 to 509 cm⁻¹.", "It's calculated as a metal, without LO–TO splitting, so if the real crystal has a gap, the top of each band of modes may be too low."]}, "run_times": {"this_property": ["Our DFT code, r²SCAN single point, 114 runs: from 25 s (37 atoms, 128 k-points) to 6.8 min (74 atoms, 64 k-points) on 16 vCPUs (Intel Xeon), summing to 6.2 h.", "phonopy, phonon spectrum and thermal properties from given force constants (37 atoms): 4 s on 4 vCPUs (Intel Xeon).", "phonopy, phonon density of states from given force constants (37 atoms): 2 s on 4 vCPUs (Intel Xeon).", "phonopy, phonon dispersion from given force constants (37 atoms): 2 s on 4 vCPUs (Intel Xeon).", "Together these used 99 vCPU-hours."]}}